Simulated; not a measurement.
{"formula": "ZrGeO4", "space_group": "I4_1/a", "property": "relaxed structure and ground state", "method": {"name": "LAK", "program": "VASP 6.6.1", "in_general": "The crystal is relaxed with density functional theory in VASP, a plane-wave PAW code, using LAK, a meta-GGA functional, with spin. DFT starts from a learned potential's guess (PET-MAD or PET-OMat) where that lies near the starting structure, and from the starting structure too where the guess goes far. A few collinear magnetic orders are tried wherever a moment survives, and the relaxation keeps the starting symmetry unless such an order lowers it. All this is at 0 K, for perfectly ordered crystals, without zero-point energy, spin–orbit coupling, a Hubbard U or long-range dispersion forces. VASP gives the energies, forces and stresses, and our own optimiser moves the atoms and the cell, with the stress corrected for the finite cutoff."}, "structure": {"origin_choice": 2, "cell": {"a": 4.909, "c": 10.73}, "sites": [["Zr", "4a", 0, 0.25, 0.125], ["Ge", "4b", 0, 0.25, 0.625], ["O", "16f", 0.1726, 0.0169, 0.2943]], "relaxed_in": "LAK", "starting_structure": "a measured one from the Crystallography Open Database", "before_relaxation": {"space_group": "I4_1/a", "origin_choice": 2, "cell": {"a": 4.866, "c": 10.55}, "sites": [["Zr", "4a", 0, 0.25, 0.125], ["Ge", "4b", 0, 0.25, 0.625], ["O", "16f", 0.1726, 0.0164, 0.2928]]}}, "values": {"volume_Å3_per_atom": 10.77, "density_g_per_cm3": 5.85, "formation_energy_eV_per_atom": -2.818, "band_gap_eV": 4.62, "least_direct_gap_eV": 4.76, "magnetic_order": "none"}, "measured": ["Measured at an unlisted temperature: a = 4.866 Å and c = 10.550 Å (Ennaciri et al., Materials Research Bulletin 19, 793, 1984; COD 1542115). The relaxed volume is 3.5% larger. In the measured cell, the relaxed fractional coordinates put every atom within 0.02 Å of its measured place."], "notes_on_the_results": {"notes": ["Relaxed ZrGeO₄: space group I4_1/a, 12 atoms in the primitive cell, 10.77 Å³ per atom, 5.85 g/cm³", "Neighbours: Zr has 8 O (4 at 2.15 and 4 at 2.31 Å) [ZrO₈ triangular dodecahedron]. Ge has 4 O at 1.78 Å [GeO₄ tetrahedron, angles 104 to 122°]. O has 1 Ge at 1.78 Å and 2 Zr at 2.15 and 2.31 Å. The shortest Zr–Ge distance is 3.47 Å, Zr–Zr 3.64 Å and Ge–Ge 3.64 Å.", "Formation energy: −2.818 eV per atom, from hcp Zr (space group P6_3/mmc), Ge (space group Fd-3m) and O₂ molecules.", "Magnetism: no moments survive from a start with parallel spins.", "Band gap (LAK): 4.62 eV, indirect, from Γ to a point near k = (0.57, 0.13, 0.01). The least direct gap is 4.76 eV, at a point near k = (0.58, 0.11, 0.06). Here k is in the reciprocal axes of the conventional cell."]}, "run_times": {"this_calculation": ["VASP, LAK single point, 2 runs (12 atoms): 76 s (36 k-points, spin-polarised, light settings) and 89 s (144 k-points) on 4 vCPUs (AMD EPYC).", "The learned potential PET-OMat, finite-difference Hessian to precondition DFT's relaxation (12 atoms): 8 s on 4 vCPUs (AMD EPYC).", "VASP, LAK relaxation (12 atoms, 36 k-points, 3 steps): 2.4 min on 4 vCPUs (AMD EPYC).", "VASP, LAK single point with band energies (12 atoms, 75 k-points, bands at 130 k-points): 4.8 min on 4 vCPUs (AMD EPYC).", "Together these used 40 vCPU-minutes."]}}